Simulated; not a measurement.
{"formula": "CsCdAuTe2", "space_group": "Cmme", "property": "Bader charges", "method": {"name": "r²SCAN+rVV10, with Bader's analysis of the density", "program": "our DFT code", "known_error": "In our tests on over 100 crystals, our DFT code's and VASP's mean charges of an element differed by 0.01 e in the median, and by about 0.3 e at most, in perchlorates, where our DFT code's match a calculation with all the electrons."}, "notes": ["A Bader charge is not an oxidation state: in a salt it's usually smaller, and in an alloy it also counts how the atoms share the space.", "Our own script averages the atoms' charges, and gives any maximum of the density on a bond between two like atoms of a non-metal or metalloid to those atoms.", "The values leave out spin–orbit coupling.", "The remaining notes are on the crystal's structure and ground state.", "The gap in r²SCAN+rVV10 is typically 20 to 30% too narrow, by our tests.", "With spin–orbit coupling a gap in r²SCAN+rVV10 is usually too narrow, so it needn't be nearer the real one than the gap without."], "structure": {"cell": {"a": 6.881, "b": 14.983, "c": 6.923}, "sites": [["Cs", "4g", 0, 0.25, 0.2723], ["Cd", "4a", 0.25, 0, 0], ["Au", "4d", 0, 0, 0.5], ["Te", "8m", 0, 0.1146, 0.7789]], "relaxed_in": "r²SCAN+rVV10", "starting_structure": "a calculated one from the Alexandria database"}, "values": {"mean_charges_e": {"Cs": 0.8, "Cd": 0.59, "Au": -0.27, "Te": -0.56}, "mean_basin_volumes_Å3": {"Cs": 40.2, "Cd": 22.4, "Au": 31.2, "Te": 42.4}}, "ground_state": {"method": "r²SCAN+rVV10", "program": "our DFT code", "energy_above_hull_meV_per_atom": 6, "magnetic_order": "none"}, "run_times": {"this_property": ["Our DFT code, r²SCAN+rVV10 single point with Bader charges (10 atoms, 120 k-points): 75 s on 4 vCPUs (Intel Xeon)."]}}